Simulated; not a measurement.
{"formula": "RuSbTe", "space_group": "P2_1/c", "property": "quasiparticle band gap", "method": {"name": "G₀W₀ from r²SCAN, without phonons or spin–orbit coupling, but for the values that name the coupling", "program": "dft", "known_error": "In our tests on nine compounds of Fe, Co, Ni, Ru or Pt without moments, whose gaps are under 3 eV, G₀W₀ from r²SCAN missed the measured gap by 0.25 eV on average, and was usually too wide."}, "notes": ["For the gap with spin–orbit coupling, each band edge is moved as the coupling moves it in r²SCAN.", "The DFT code gives the quasiparticle levels, and our own scripts extrapolate them in plane waves and k-points and interpolate them onto a denser mesh of k-points.", "Coordinates of k are in the reciprocal axes of the conventional cell."], "caution": "The crystal's structure or ground state is in some doubt; see the notes after the results.", "structure": {"cell": {"a": 6.648, "b": 6.565, "c": 6.712, "beta": 113.97}, "sites": [["Ru", "4e", 0.2233, 0.0003, 0.2062], ["Sb", "4e", 0.3591, 0.1396, 0.618], ["Te", "4e", 0.1538, 0.635, 0.3201]], "relaxed_in": "r²SCAN", "starting_structure": "a calculated one from the Materials Project"}, "values": {"band_gap_eV": 0.91, "gap_type": "indirect", "valence_top_at": "zone-boundary point k = (0.5, 0, 0)", "conduction_bottom_at": "Γ", "least_direct_gap_eV": 1.07, "least_direct_gap_at": "zone-boundary point k = (0.5, 0, 0)", "numerical_error_eV": 0.08, "quasiparticle_weight_at_valence_top": 0.75, "quasiparticle_weight_at_conduction_bottom": 0.74, "gap_between_the_same_states_in_r²SCAN_eV": 0.71, "gap_between_the_same_states_with_bare_exchange_eV": 5.3, "band_gap_with_spin_orbit_eV": 0.91, "least_direct_gap_with_spin_orbit_eV": 1.07}, "measured": ["Measured: band gap 0.5 eV (thermal gap, from data above 500 K, resistivity vs temperature).", "Measured: band gap 0.5 eV."], "ground_state": {"method": "r²SCAN", "program": "dft", "energy_above_hull_meV_per_atom": 18, "band_gap_eV": 0.69, "band_gap_with_spin_orbit_eV": 0.69, "magnetic_order": "none"}, "notes_on_the_results": {"notes": ["On 27 k-points, with the screening and the empty bands cut off at 100 eV, G₀W₀'s gap is an unconverged 0.99 eV. Extrapolating the mesh, from 12 and 27 points, changes that by −0.01 eV. Extrapolating the basis, by runs with harder PAW files and cutoffs of up to 260 eV on a coarser mesh, and by a remainder that is fitted to higher cutoffs in small cells, changes it by −0.07 eV. An edge lies between the mesh's points, where the correction is interpolated. The numerical error is about ±0.08 eV, mostly from interpolating between the mesh's k-points.", "Spin–orbit coupling changes r²SCAN's gap by under 0.02 eV.", "The remaining notes are on the crystal's structure and ground state.", "The crystal lies 18 meV per atom above another structure of this formula, one from our own calculations in space group P2_1/c too but with its atoms arranged differently."]}, "run_times": {"this_property": ["G₀W₀@r²SCAN quasiparticle energies with their ground state, 4 runs (12 atoms): from 23 s (4 k-points, 702 bands, 100 eV screening cutoff) to 91 s (4 k-points, 1,394 bands, 165 eV screening cutoff) on 4 vCPUs (AMD EPYC), summing to 3.2 min.", "G₀W₀@r²SCAN quasiparticle energies with their ground state, 2 runs (12 atoms): 22 s (3×3×3 k-mesh, 702 bands, 100 eV screening cutoff) and 78 s (4 k-points, 2,654 bands, 260 eV screening cutoff) on 16 vCPUs (AMD EPYC).", "r²SCAN single point with band energies, 2 runs (12 atoms, 96 k-points): 17 s (bands at 1 k-point) and 24 s (bands at 12 k-points) on 4 vCPUs (AMD EPYC).", "r²SCAN+SOC single point with band energies (12 atoms, 60 k-points, with a search for the band edges over many further k-points): 32 s on 16 vCPUs (AMD EPYC).", "Together these used 51 vCPU-minutes."]}}